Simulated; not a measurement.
{"formula": "BaRu2Sn2B", "space_group": "P4/mmm", "property": "orbital make-up of the electronic states", "method": {"name": "r²SCAN, with Löwdin's projections of the states", "program": "our DFT code", "known_error": "In our tests on 61 crystals, our DFT code and VASP agreed within 0.05 eV on a centre and 1 point on a share nine times in ten, but another choice of orbitals often changes a share by 10 to 60% of itself, and typically moves a centre by 0.1 eV, or by 0.3 for an early metal's d and 0.7 for a metal's p."}, "notes": ["Our DFT code projects the states on free atoms' orbitals, made orthogonal by Löwdin's method, and our own script averages over energy, so counts and shares are approximate.", "A shell's centre is the mean energy of the middle 80% of its filled states, over all its element's atoms, and its marks are the means around their 10% and 90% points. Its count includes its share of the bonds, so a formally empty shell has one too.", "Energies are from the Fermi level, and states are counted down to −12 eV, or −17 for Ba 5p, Sn 5s, Sn 5p and B 2p. A shell may have gaps between its marks, so its centre is a mean and needn't be a level. Weight in a distant band can pull a mark far out, and the centre too.", "Densities of states are of both spins, and are converged to about 5%, except beside narrow peaks and in dips. Those at the Fermi level are averaged over about 0.1 eV, so beside a steep edge they take in its tail.", "The rest of the states lies in shells that aren't named, such as most elements' outer s, or in no orbital, as between the atoms. Most metals' empty p shells aren't projected on, so their neighbours' counts and shares take in part of that weight.", "The empty d shell of Ba is projected on for the shares, and not for the counts.", "The d shell of Ba is wide enough to take in part of the neighbours' states, so its weight at the Fermi level can be too high.", "These states are calculated without spin–orbit coupling, which would split Ba 5p and Sn 5p."], "values": {"filled_shells": {"Ba 5p": {"electrons_per_atom": 5.9, "centre_eV": -14.03, "lower_mark_eV": -14.3, "upper_mark_eV": -13.0}, "Ru 4d": {"electrons_per_atom": 7.5, "centre_eV": -2.84, "lower_mark_eV": -5.7, "upper_mark_eV": -1.0}, "Sn 5s": {"electrons_per_atom": 1.5, "centre_eV": -7.91, "lower_mark_eV": -9.6, "upper_mark_eV": -4.2}, "Sn 5p": {"electrons_per_atom": 2.8, "centre_eV": -3.13, "lower_mark_eV": -6.8, "upper_mark_eV": -1.1}, "B 2p": {"electrons_per_atom": 2.2, "centre_eV": -3.96, "lower_mark_eV": -6.4, "upper_mark_eV": -2.1}}, "states_at_the_fermi_level_per_eV_per_atom": 0.33, "mean_states_per_eV_per_atom_in_ranges_from_the_fermi_level": {"−1.5 to 0 eV": 0.48, "−0.3 to 0 eV": 0.26, "0 to 0.3 eV": 0.41, "0 to 1.5 eV": 0.67}, "shares_at_the_fermi_level_percent": {"Sn 5p": 35, "Ru 4d": 34, "Ba 5d": 14, "Sn 5s": 10, "B 2p": 2, "the rest": 6}, "states_at_the_fermi_level_per_eV_per_atom_of_its_element": {"Ba 5d": 0.28, "Ru 4d": 0.33, "Sn 5s": 0.095, "Sn 5p": 0.35, "B 2p": 0.039}}, "structure": {"cell": {"a": 4.29, "c": 6.687}, "sites": [["Ba", "1a", 0, 0, 0], ["Ru", "2e", 0, 0.5, 0.5], ["Sn", "2h", 0.5, 0.5, 0.2553], ["B", "1b", 0, 0, 0.5]], "relaxed_in": "r²SCAN", "starting_structure": "a calculated one from the Alexandria database"}, "ground_state": {"method": "r²SCAN", "program": "our DFT code", "energy_above_hull_meV_per_atom": 86, "magnetic_order": "none"}, "notes_on_the_results": {"notes": ["Within 1.5 eV of the Fermi level the density of states, per eV and atom and averaged over about 0.1 eV, is highest (1.39) at +0.90 eV. It stays above half of that from +0.63 to +1.13 eV. Within 1.5 eV of the Fermi level it is lowest (0.22) at −0.45 eV."]}, "run_times": {"this_property": ["Our DFT code, r²SCAN single point with density of states, 2 runs (6 atoms, 384 k-points, 2,250-point k-mesh for the density of states): 53 to 63 s each on 4 vCPUs (Intel Xeon).", "Of these, the runs added for the analysis of the shells (methods run: r²SCAN) used 4.2 vCPU-minutes.", "Of these, the runs added for the analysis of the Fermi level (methods run: r²SCAN) used 3.5 vCPU-minutes.", "A calculation may also rest on runs that weren't added for it."]}}